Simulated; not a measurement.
{"step": "Al(CH2CHCH2)I* → Al(CH2CHCH2)* + I*", "face": "NiAl(110)", "about": "Part of a network of reactions for the thermal atomic layer deposition of NiAl on itself. The slab was cut from the crystal at rev-vdW-DF2's lattice (a = 2.881 Å), and is 6.2 Å thick, with its lowest 50% of atoms held and Al and Ni outermost. In rev-vdW-DF2 it had the lowest surface energy of 8 endings of 5 low-index faces that aren't polar, each in its smallest cell, at chemical potentials midway between those of the film's equilibria with its two neighbouring solids. In rev-vdW-DF2's tests of this slab with Cl, CO and an adatom, a finer k-mesh than the energies' moved an energy of adsorption by up to 0.02 eV (1.2%), a wider cell (where the site was the same) by 0.01 eV (1.1%), and more held layers by 0.04 eV (2.9%), where the percentages are of those energies' mean size.", "method": "Plane-wave PAW DFT in our DFT code. rev-vdW-DF2 made the structures and vibrations, from starts that learned potentials proposed, and r²SCAN+rVV10, optB88-vdW and RPBE are single points on those structures. optB88-vdW is close kin to rev-vdW-DF2, so their agreement shows little, and RPBE has no dispersion, so it binds large fragments too weakly. A star marks what is adsorbed. Each fragment is alone in its cell on a clean face, where a film that grows is crowded and rough. Energies are electronic, with no zero-point energy unless they say so. The slab is Al32Ni32, with its lowest 32 atoms held, in a cell of 0.94 nm² by 25 Å, with a dipole correction. Its k-mesh is 2×2 shifted for structures and 3×3 for energies, which are extrapolated from a Gaussian smearing of 0.2 eV. Each energy had a search for lower electronic states. rev-vdW-DF2's also tested for a magnet, and the other methods have spin only where it found one. Wavenumbers are with the slab held still, so by the reduced mass the stretch of a bond to one of its atoms is too low, by up to about half where that atom is much the lighter. Reactants and products are each at their lowest found, and apart, from runs that aren't among those timed here. Atoms count as bonded within 1.22 times the sum of their covalent radii plus 0.1 Å, and hollows of different stacking aren't told apart.", "search": "The learned potential PET-MAD began 18 scans and 40 guesses with the bonds half made, and refined the lowest, which it also tried at 24 other places. Another learned potential climbed from 32 copies of the lowest tops. DFT tried 3 of the lowest paths, and a lower one may exist. Moves between sites and conformers are taken to be faster than the step. One calculator jumped between all these structures, which is the likely cause of any warning on its trajectory's energy.", "known_errors": ["Against 15 barriers of small molecules on Ru, Rh, Ir and NiAl, derived from measurements (three are those of functionals that match molecular beams, one of them RPBE), the mean absolute error was 0.41 eV (46% of the mean size) in rev-vdW-DF2, 0.50 (55%) in r²SCAN+rVV10, 0.35 (39%) in optB88-vdW and 0.16 (18%) in RPBE. On average rev-vdW-DF2 put the 7 from the gas 0.56 eV (77%) too low, the 5 splittings on the surface 0.29 eV (31%) too low and the 3 recombinations 0.28 eV (22%) too high. In rev-vdW-DF2, 29 differences between them of over 0.2 eV (0.87 on average) were 58% off, and 86% had the right sign. So rev-vdW-DF2 missed our pass mark (0.2 eV and 25%, with differences under 50% off and 85% right in sign). RPBE met it. Trends between faces are barely tested. No measured case had a halogen, a precursor or a large ligand, or was on Mo or a silicide.", "In all 26 whole reactions that were checked against tabulated enthalpies (of metal halides, carbonyls and RuO₄), all four methods put the way from the gaseous precursor to the film too far uphill, by a mean 1.6 to 1.9 eV a molecule (47% to 57% of the mean size). Their spread doesn't show this error, and how it's shared among the steps is unknown.", "A random 162 steps were searched again on PET-MAD alone, about three times as hard and from another seed. In rev-vdW-DF2 its top was over 0.1 eV lower (about 14% of a typical barrier) in 24, and that much higher in 11. Only 10 of the lower ones were converged saddles that lead to the products, and those were at most 0.5 eV lower.", "As a test of the program alone, VASP made r²SCAN+rVV10 single points on the same structures for 1099 steps of smaller fragments without spin. Its barriers differed from our DFT code's by a mean 0.004 eV (0.6% of their mean size), and by at most 0.03."], "outcome": "On the lowest proposed path DFT couldn't converge this step's saddle, so the barrier is only an estimate, which may be too high or too low. The top is no stationary point: DFT relaxed it with its reacting coordinates held where PET-MAD's path was highest, and with springs on any other bond within the adsorbate that was about to part. ", "reaction_energy_eV": {"rev-vdW-DF2": 0.03, "r²SCAN+rVV10": -0.1, "optB88-vdW": 0.11, "RPBE": -0.01, "range": "0.21 eV, of values near zero (0.21 eV without RPBE)", "signs": "differ"}, "in_rev-vdW-DF2": {"apart": {"Al(CH2CHCH2)I*": "Al to 2 Al and 2 Ni; C to 1 Al; I to 1 Al", "Al(CH2CHCH2)*": "Al to 2 Al and 2 Ni", "I*": "I to 2 Al and 2 Ni"}, "at_the_top": {"bonds_to_the_slab_Å": {"Al1–Ni(s)": [2.4, 2.45], "Al1–Al(s)": [2.76, 2.94], "I10–Al(s)": [2.92]}, "own_bonds_Å": {"C2–C5": 1.35, "Al1–C7": 2.0, "C5–C7": 1.48, "Al1–I10": 2.82}, "bader_charge_e": 0.39, "bader_charges_e": {"Al1": 1.67, "C2": -0.08, "C5": -0.05, "C7": -0.62, "I10": -0.62}, "work_function_eV": {"clean": 4.89, "with_it": 4.61}, "d_band_centre_of_the_bonded_atoms_when_clean_eV": -1.53, "largest_move_of_a_slab_atom_Å": 0.1, "structure_Å": "Al1 0.00 0.00 1.86; C2 -3.34 0.67 3.11; H3 -4.19 1.31 2.87; H4 -3.54 -0.40 3.22; C5 -2.11 1.18 3.32; H6 -1.98 2.27 3.21; C7 -0.89 0.40 3.61; H8 -0.16 0.95 4.23; H9 -1.10 -0.57 4.07; I10 2.41 -1.19 2.73; Al(s) -1.89 1.24 -0.03; Al(s) 1.55 -1.22 -0.07; Ni(s) 0.61 1.16 -0.14; Ni(s) -0.95 -1.10 -0.11"}}, "run_times": ["a search for a fragment's poses with the learned potential PET-MAD (74 atoms): 661 s on 16 vCPUs (AMD EPYC).", "a search for a step's saddles with the learned potential PET-MAD (74 atoms): 631 s on 16 vCPUs (AMD EPYC).", "rev-vdW-DF2 search for a saddle and its ends in our DFT code, with the learned potential PET-MAD choosing the steps (74 atoms): 2,141 s on 16 vCPUs (AMD EPYC).", "rev-vdW-DF2 relaxation of a slab in our DFT code (64 atoms): 23 s on 16 vCPUs (AMD EPYC).", "rev-vdW-DF2 single point on a slab in our DFT code, with a search for lower electronic states, 3 runs (64 to 74 atoms): 12 to 239 s each on 16 vCPUs (AMD EPYC).", "r²SCAN+rVV10 single point on a slab in our DFT code, with a search for lower electronic states, 2 runs (64 to 74 atoms): 68 to 160 s each on 16 vCPUs (AMD EPYC).", "optB88-vdW single point on a slab in our DFT code, with a search for lower electronic states, 2 runs (64 to 74 atoms): 25 to 57 s each on 16 vCPUs (AMD EPYC).", "RPBE single point on a slab in our DFT code, with a search for lower electronic states, 2 runs (64 to 74 atoms): 17 to 32 s each on 16 vCPUs (AMD EPYC).", "searches for saddles and their ends with a learned potential, and not DFT (74 atoms): 18 s on one shared H100.", "rev-vdW-DF2 force constants of an adsorbate by finite differences in our DFT code, 2 runs (74 atoms): 370 to 518 s each on 16 vCPUs (AMD EPYC)."]}